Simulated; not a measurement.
{"series": "Sr on Zn's site in different crystals", "what_changes": "the host, in order of its band gap", "about": "These values are gathered from the members' own records, and the series may have further members that aren't given here. A pair of members is compared in the methods that have both. The methods disagree on it if two put it in opposite orders, each by more than any stated margin, and it's otherwise too close to tell if one is within that margin. Signs are counted likewise. A percentage is null where the mean size is within the margin. Agreement between methods doesn't show that they're right.", "quantities": [{"quantity": "the donor level, at which it stops being positive, in eV below the conduction-band bottom", "methods_and_checks": ["Each member is one guest atom in a supercell at one k-point, corrected for the cell's size, and usually by a larger cell in r²SCAN, which in narrow gaps has four. With VASP its structures were searched for in PBEsol and relaxed in r²SCAN, with rVV10 where that is named. The hybrids HSE06 and DD-RSH-CAM, in our DFT code, start mainly from those and from each other's, and r²SCAN's levels are set against HSE06's band edges, so the three aren't independent. Spin–orbit coupling is left out. Where an element has several sites, members may be on different ones. A value that isn't settled is left out, and the members' own records have further doubts. On 104 measured levels r²SCAN was 14% of the gap off on average, which passed our mark. It missed on 3d metals on a site and in Ge. On 105 measured levels HSE06 was 13% of the gap off on average, which passed our mark. It missed on 3d metals on a site, on interstitials and in Ge. On 98 measured levels DD-RSH-CAM was 16% of the gap off on average, which passed our mark. It missed on 3d metals on a site, on interstitials, in Ge, on single acceptors, on interstitial hydrogen and on 3d metals. The tests of the method as it's run here weren't blind: the calculation, and our rules for which values count, were refined after results on those cases had been seen, though nothing was fitted to them. In earlier blind tests against measurement, all three passed our mark on hydrogen and missed it on single donors, and r²SCAN passed it on 3d metals and missed it on single acceptors. A level in the gap is never negative, so the tally of signs says nothing here."], "members": [{"member": "ZnO (P6_3mc)", "note": "It is (+2/0) in DD-RSH-CAM. None was found in r²SCAN and HSE06.", "DD-RSH-CAM": 3.78}, {"member": "ZnTe (F-43m)", "note": "It is (+2/0) in HSE06 and DD-RSH-CAM. None is counted, though there may be one, in r²SCAN+rVV10. It has no larger supercell.", "HSE06": 2.18, "DD-RSH-CAM": 2.46}, {"member": "ZnSe (F-43m)", "note": "None is counted, though there may be one, in r²SCAN. At a charge of +1 the larger supercell gave no usable energy for its lowest state."}, {"member": "MgZn7Se8 (F-43m)", "note": "It is (+2/0) in DD-RSH-CAM. None was found in r²SCAN and HSE06.", "DD-RSH-CAM": 3.02}, {"member": "Zn2SnO4 (P4_122)", "note": "It rests on a trapped carrier's orbital in r²SCAN. It isn't settled in HSE06.", "r²SCAN": 2.68, "DD-RSH-CAM": 3.82}, {"member": "MgZn3Se4 (P-43m)", "note": "It is (+2/0) in DD-RSH-CAM. None was found in r²SCAN and HSE06.", "DD-RSH-CAM": 3.22}, {"member": "Zn4SeS3 (P-43m)", "note": "It is (+2/0) in DD-RSH-CAM. None was found in r²SCAN and HSE06.", "DD-RSH-CAM": 3.54}, {"member": "MgZnSe2 (P-4m2)", "note": "It is (+2/0) in DD-RSH-CAM. It rests on a trapped carrier's orbital in r²SCAN+rVV10. None was found in HSE06.", "r²SCAN+rVV10": 2.84, "DD-RSH-CAM": 3.41}, {"member": "ZnS (F-43m)", "note": "None is counted, though there may be one, in r²SCAN. At a charge of +1 the larger supercell gave no usable energy for its lowest state.", "HSE06": 3.22, "DD-RSH-CAM": 3.48}]}, {"quantity": "formation energy from the elements at 0 K, with the Fermi level in mid-gap, in eV", "methods_and_checks": ["The guest comes from its element at 0 K, and any atom that it replaces returns to its own, so no compound limits their chemical potentials. The Fermi level is in the middle of HSE06's gap, and each method has its own lowest charge there. The elements have r²SCAN's structures and magnetic orders in each method, but for weak moments and moves worth under 0.05 eV, and any change that r²SCAN found in a larger supercell is added in each. Unless it's noted otherwise, the r²SCAN and rev-vdW-DF2 values are VASP's, shifted by our DFT code's difference from it on single points in r²SCAN. The HSE06 value comes from the same code and supercells as its levels, with no dispersion forces. The rev-vdW-DF2 value comes from single points in VASP on r²SCAN's structures and spins, at each charge within 0.5 eV of the lowest in r²SCAN. HSE06's and rev-vdW-DF2's formation energies haven't been checked against measurements."], "members": [{"member": "ZnO (P6_3mc)", "r²SCAN": -1.74, "HSE06": -1.45, "rev-vdW-DF2": -1.71}, {"member": "ZnTe (F-43m)", "note": "It has no larger supercell.", "r²SCAN+rVV10": -0.99, "HSE06": -0.57, "rev-vdW-DF2": -0.86}, {"member": "ZnSe (F-43m)", "note": "At a charge of +1 the larger supercell gave no usable energy for its lowest state.", "r²SCAN": -1.18, "HSE06": -0.9, "rev-vdW-DF2": -0.98}, {"member": "MgZn7Se8 (F-43m)", "r²SCAN": -1.42, "HSE06": -1.13, "rev-vdW-DF2": -1.17}, {"member": "Zn2SnO4 (P4_122)", "r²SCAN": -2.27, "rev-vdW-DF2": -2.11}, {"member": "MgZn3Se4 (P-43m)", "r²SCAN": -1.48, "HSE06": -1.21, "rev-vdW-DF2": -1.25}, {"member": "Zn4SeS3 (P-43m)", "r²SCAN": -1.14, "HSE06": -0.87, "rev-vdW-DF2": -1.0}, {"member": "MgZnSe2 (P-4m2)", "r²SCAN+rVV10": -1.72, "HSE06": -1.34, "rev-vdW-DF2": -1.4}, {"member": "ZnS (F-43m)", "note": "At a charge of +1 the larger supercell gave no usable energy for its lowest state.", "r²SCAN": -1.02, "HSE06": -0.77, "rev-vdW-DF2": -0.94}], "agreement": {"margin": 0.1, "all methods": {"on_each_member's_sign": {"agree": 9, "disagree": 0}, "on_each_pair's_order": {"agree": 29, "disagree": 0, "too_close_to_tell": 5}}, "HSE06 against rev-vdW-DF2": {"on_each_member's_sign": {"agree": 8, "disagree": 0}, "on_each_pair's_order": {"agree": 23, "disagree": 0, "too_close_to_tell": 5}, "mean_difference": 0.134, "mean_absolute_difference_as_percent_of_the_mean_size": 11.5, "mean_absolute_difference_in_changes_between_members_as_percent_of_their_mean_size": 35.0}, "r²SCAN against rev-vdW-DF2": {"on_each_member's_sign": {"agree": 7, "disagree": 0}, "on_each_pair's_order": {"agree": 17, "disagree": 0, "too_close_to_tell": 4}, "mean_difference": -0.156, "mean_absolute_difference_as_percent_of_the_mean_size": 11.9, "mean_absolute_difference_in_changes_between_members_as_percent_of_their_mean_size": 19.5}, "r²SCAN+rVV10 against rev-vdW-DF2": {"on_each_member's_sign": {"agree": 2, "disagree": 0}, "on_each_pair's_order": {"agree": 1, "disagree": 0}, "mean_difference": -0.225, "mean_absolute_difference_as_percent_of_the_mean_size": 19.9, "mean_absolute_difference_in_changes_between_members_as_percent_of_their_mean_size": 35.2}}}]}